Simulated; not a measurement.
{"formula": "RbGaAs", "space_group": "C2/m", "property": "refractive index and optical absorption", "method": {"name": "r²SCAN+rVV10 by independent particles, moved to HSE06's gap, without excitons, local fields, phonons or spin–orbit coupling", "program": "dft", "known_error": "In our tests on 54 crystals with direct gaps over 1.2 eV, it missed the refractive index measured below the gap by 3% on average, while Abbe numbers were about a quarter too high, and absorption near the edge was often only half the measured."}, "notes": ["Coordinates of k are in the reciprocal axes of the conventional cell."], "caution": "The crystal's structure or ground state is in some doubt; see the notes after the results.", "values": {"refractive_index_at_long_wavelengths": 3.0, "electronic_permittivity": 8.98, "refractive_index_at_589_nm": 3.49, "refractive_index_at_589_nm_by_polarisation": {"at 4° from c": 3.04, "nearly perpendicular to the bc plane": 3.61, "along b": 3.79}, "birefringence_at_long_wavelengths": 0.484, "birefringence_at_589_nm": 0.746, "abbe_number": null, "onset_of_direct_absorption_at_1_per_μm_eV": 1.22, "onset_above_band_gap_eV": 0.39, "onset_of_direct_absorption_at_10_per_μm_eV": 1.92, "direct_absorption_at_589_nm_per_μm": 13, "efficiency_of_an_ideal_solar_cell_0.5_μm_thick_by_direct_absorption_percent": 18.9}, "structure": {"cell": {"a": 10.703, "b": 4.155, "c": 7.836, "beta": 99.11}, "sites": [["Rb", "4i", 0.1188, 0, 0.333], ["Ga", "4i", 0.3837, 0, 0.0378], ["As", "4i", 0.1818, 0, 0.8083]], "relaxed_in": "r²SCAN+rVV10", "starting_structure": "a calculated one from the Alexandria database"}, "ground_state": {"method": "r²SCAN+rVV10", "program": "dft", "energy_above_hull_meV_per_atom": 24, "magnetic_order": "none"}, "notes_on_the_results": {"notes": ["Every transition is moved up by 0.30 eV, which makes the least direct gap 1.19 eV, as in HSE06. The band gap in HSE06 is 0.83 eV, and without phonons nothing is absorbed between the two.", "The transition across r²SCAN+rVV10's least direct gap, at a point near k = (0.76, 0, −0.13), is allowed: its Kane energy 2|p|²/m is 1.75 eV, as a mean over polarisations.", "Some polarisation reaches 1 per μm at 1.19 eV, and at 1.63 eV all of them do, a spread of 0.44 eV. The first polarisation lies at 24° from a and the last at 31° from c, 88° apart.", "Up to 8 eV, the mean ε₂, smoothed by 0.1 eV, has peaks of 8.9 at 2.9 eV and 14 at 4.5 eV.", "Light of 589 nm lies above the direct gap, so the index there is the real part of a complex one, which we haven't tested and which can change fast with the wavelength. The mean index doesn't rise from 656 nm to 486, where it is 3.55 and 3.49, so it has no Abbe number.", "Sunlight (AM1.5G) offers 53.0 mA/cm² above the band gap of 0.83 eV, of which a film 500 nm thick on a mirror, with no reflection at its front, absorbs 38.5 by direct transitions. With only the radiative loss of a perfect absorber with that gap, a film's efficiency would be 18.9%. With so indirect a gap a real film also absorbs with a phonon's help, as silicon does, and could be far more efficient.", "The onsets share the error of HSE06's gap. In our tests on 27 semiconductors to which it gave under 1 eV, HSE06 missed the measured gap by 0.2 eV on average.", "The remaining notes are on the crystal's structure and ground state.", "At its size, the gap in r²SCAN+rVV10 is typically 20 to 40% too narrow, by our tests, and can be under half the real one."]}, "run_times": {"this_property": ["HSE06 single point with band energies (6 atoms, 108 k-points, bands at 7 k-points): 18 s on 16 vCPUs (AMD EPYC).", "r²SCAN+rVV10 single point with independent-particle optics (6 atoms, 200 k-points, 100-point k-mesh for the optics, 69 bands, k·p interpolation between the k-points): 32 s on 4 vCPUs (AMD EPYC).", "r²SCAN+rVV10 single point with independent-particle optics (6 atoms, 200 k-points, 1 k-point for the optics, 11 empty bands): 14 s on 4 vCPUs (AMD EPYC).", "Together these used 7.9 vCPU-minutes."]}}